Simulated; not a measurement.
{"formula": "Y2Ti2O7", "space_group": "Cmc2_1", "property": "effective masses", "method": {"name": "r²SCAN without spin–orbit coupling or phonons, as the bare bands' conductivity masses, averaged over each edge's carriers at 300 K", "program": "The DFT code and BoltzTraP2 26.3.1"}, "notes": ["A carrier's mass is the harmonic mean over directions.", "The distance to the next band is the least at one k-point, among the states within 0.1 eV of the edge.", "Coordinates of k are in the reciprocal axes of the conventional cell.", "The remaining notes are on the crystal's structure and ground state.", "In a wide-gap oxide of Ti, V, Nb, Ta, Mo or W, the gap in r²SCAN is typically 0 to 15% below the measured edge of absorption, by our tests."], "caution": "Some of these results are doubtful; see the notes after them.", "structure": {"cell": {"a": 3.704, "b": 25.003, "c": 5.611}, "sites": [["Y", "4a", 0, 0.0472, 0], ["Y", "4a", 0, 0.206, 0.4433], ["Ti", "4a", 0, 0.3377, 0.5011], ["Ti", "4a", 0, 0.4338, 0.0271], ["O", "4a", 0, 0.046, 0.5845], ["O", "4a", 0, 0.1476, 0.0683], ["O", "4a", 0, 0.2771, 0.707], ["O", "4a", 0, 0.2982, 0.235], ["O", "4a", 0, 0.3711, 0.8945], ["O", "4a", 0, 0.4113, 0.3652], ["O", "4a", 0, 0.4789, 0.7551]], "relaxed_in": "r²SCAN", "starting_structure": "a guess, made by putting other elements into another crystal's structure, and relaxing or resizing it with learned potentials"}, "values": {"electron_mass_mₑ": 3.1, "electron_masses_by_direction_mₑ": {"along a": 1.1, "along b": 23, "along c": 38}, "electron_density_of_states_mass_mₑ": 7.7, "effective_density_of_conduction_states_at_300_K_per_cm3": 5.4e+20, "conduction_bottom_at": "near k = (0, 1, 0.28)", "distance_to_the_next_conduction_band_eV": 0.0, "hole_mass_mₑ": 5.9, "hole_masses_by_direction_mₑ": {"along a": 4.2, "along b": 6.6, "along c": 8.3}, "hole_density_of_states_mass_mₑ": 11, "effective_density_of_valence_states_at_300_K_per_cm3": 9.5e+20, "valence_top_at": "near k = (0.45, 0.96, 0.24)", "distance_to_the_next_valence_band_eV": 0.0}, "ground_state": {"method": "r²SCAN", "program": "dft", "energy_above_hull_meV_per_atom": 61, "magnetic_order": "none"}, "notes_on_the_results": {"notes": ["The interpolation failed our checks on a uniform k-mesh of 288 points, so these masses are from one of 640, with any finer points near the band edges.", "The remaining notes are on the crystal's structure and ground state.", "The crystal lies 61 meV per atom above another structure of this formula, one built by analogy with a form of Nd₂Ti₂O₇, in space group P2_1.", "Another structure of this formula, a measured one (COD 4030878) in space group Fd-3m, lies 52 meV per atom below the crystal."], "on_the_method": {"known_error": "We have no test on bands as narrow as its electrons' and holes', whose masses depend strongly on the functional, and whose real carriers often hop as small polarons."}}, "run_times": {"this_property": ["r²SCAN single point with band energies, 10 runs (22 atoms, 48 k-points): from 12 s (bands at 62 k-points) to 91 s (bands at 740 k-points) on 16 vCPUs (AMD EPYC), summing to 7.8 min.", "r²SCAN single point with band energies, 3 runs (22 atoms, 48 k-points): from 17 s (bands at 1 k-point) to 30 s (bands at 9 k-points) on 4 vCPUs (AMD EPYC), summing to 74 s.", "BoltzTraP2, band interpolation and Boltzmann transport (22 atoms, 11 bands, 302 irreducible k-points): 8 s on 4 vCPUs (Intel Xeon).", "BoltzTraP2, band interpolation and Boltzmann transport (22 atoms, 11 bands, 1,594 irreducible k-points): 2.3 min on 32 vCPUs (AMD EPYC).", "Together these used 3.4 vCPU-hours."]}}